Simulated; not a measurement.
{"formula": "Ti3Pt", "space_group": "Pm-3n", "property": "phonon spectrum", "method": {"name": "harmonic phonons by finite displacements in r²SCAN", "program": "The DFT code for the forces and phonopy 4.13 for the interpolation, with our own scripts for the force constants and sums", "known_error": "In our tests on crystals that r²SCAN makes magnetic metals, the highest optical frequency at Γ, without any longitudinal shift, was typically 4% from the measured one and at worst 19% (12 crystals), but it gave a stable ferromagnet (hcp Co) a large imaginary mode in two programs."}, "notes": ["The force constants are from frozen waves at 6 distinct wavevectors, on a superlattice that is at least 10 Å across.", "Its magnetic state has less symmetry than its space group, as has any distortion that comes with it, which can split modes, and where it makes two kinds of one named point, the softer is listed.", "The electrons are smeared by 0.15 eV, which weakens any anomaly that comes from the Fermi surface.", "The sums over the modes are given whether or not the crystal survives to each temperature, and leave out anharmonicity, thermal expansion, the electrons' part and the spins' part.", "The forces are those of its calculated ferrimagnetic order at 0 K.", "The k-points can move a metal's low modes far: in our tests a denser mesh raised one by half in one metal, and made a large imaginary one real in another.", "The spectrum is that of this magnetic state, and weak moments that the real metal lacks could hide an instability.", "An instability that the Fermi surface causes between the calculated wavevectors could be missed, as could a weak one to a uniform strain.", "The Debye temperature is that of a Debye spectrum with the same mean frequency, and can lie far from the usual one, which rests on the sound waves.", "The dispersion's lines are in the reciprocal axes of the conventional cell, and run from Γ up to the wave that doubles the primitive cell. A point with * is interpolated, which is least sure for the lowest branches, and can make a real mode imaginary. The moments make some equivalent directions unlike. Each line is only one of those, and its indices don't say which.", "The values leave out spin–orbit coupling."], "caution": "The crystal's structure or ground state is in some doubt; see the notes after the results.", "structure": {"cell": {"a": 5.034}, "sites": [["Ti", "6c", 0.25, 0, 0.5], ["Pt", "2a", 0, 0, 0]], "relaxed_in": "r²SCAN", "starting_structure": "a measured one from the Crystallography Open Database"}, "values": {"has_imaginary_modes": false, "highest_frequency_cm-1": 320, "optical_frequencies_at_gamma_cm-1": [118, 118, 118, 164, 164, 168, 172, 172, 174, 181, 187, 187, 197, 201, 201, 240, 243, 243, 315, 319, 320], "frequencies_at_zone_boundary_cm-1": {"X": [73, 73, 94, 94, 115, 116, 135, 137, 153, 162, 171, 172, 193, 197, 206, 206, 217, 217, 241, 242, 247, 249, 317, 318], "M": [95, 97, 97, 101, 110, 123, 126, 134, 148, 155, 156, 159, 174, 177, 203, 235, 237, 240, 243, 244, 256, 264, 267, 313], "R": [110, 110, 111, 111, 113, 113, 126, 126, 128, 128, 134, 134, 179, 179, 180, 180, 260, 260, 262, 262, 265, 265, 278, 278]}, "dispersion_cm-1": {"(ζ, 0, 0)": {"ζ = 0": [0, 0, 0, 118, 118, 118, 164, 164, 168, 172, 172, 174, 181, 187, 187, 197, 201, 201, 239, 243, 243, 315, 319, 320], "ζ = 1/8*": [22, 22, 45, 117, 117, 119, 158, 162, 166, 171, 173, 177, 178, 184, 188, 201, 201, 205, 241, 241, 244, 311, 318, 320], "ζ = 1/4*": [43, 43, 82, 112, 112, 119, 147, 149, 167, 171, 172, 173, 176, 190, 191, 200, 209, 211, 234, 245, 246, 295, 317, 319], "ζ = 3/8*": [62, 62, 102, 103, 105, 118, 138, 140, 157, 166, 171, 173, 187, 192, 198, 213, 214, 215, 222, 247, 248, 270, 317, 318], "ζ = 1/2": [73, 73, 94, 94, 115, 116, 135, 137, 153, 162, 171, 172, 193, 197, 206, 206, 217, 217, 241, 242, 247, 249, 317, 318]}, "(ζ, ζ, 0)": {"ζ = 0": [0, 0, 0, 118, 118, 118, 164, 164, 168, 172, 172, 174, 181, 187, 187, 197, 201, 201, 239, 243, 243, 315, 319, 320], "ζ = 1/8*": [31, 35, 60, 116, 116, 118, 157, 157, 162, 172, 173, 174, 181, 184, 185, 196, 204, 213, 240, 243, 244, 309, 314, 319], "ζ = 1/4*": [60, 66, 101, 110, 110, 119, 140, 146, 150, 164, 169, 171, 176, 189, 195, 198, 213, 229, 235, 244, 246, 294, 300, 318], "ζ = 3/8*": [85, 88, 102, 104, 119, 122, 126, 133, 146, 158, 158, 159, 175, 193, 199, 220, 224, 241, 241, 243, 246, 277, 282, 316], "ζ = 1/2": [96, 97, 101, 101, 115, 123, 125, 128, 154, 154, 155, 155, 175, 179, 201, 235, 235, 240, 246, 246, 253, 266, 266, 315]}, "(ζ, ζ, ζ)": {"ζ = 0": [0, 0, 0, 118, 118, 118, 164, 164, 168, 172, 172, 174, 181, 187, 187, 197, 201, 201, 239, 243, 243, 315, 319, 320], "ζ = 1/8*": [41, 41, 70, 115, 117, 117, 152, 156, 158, 171, 174, 177, 180, 184, 184, 197, 198, 220, 239, 241, 246, 309, 313, 314], "ζ = 1/4*": [75, 76, 108, 110, 115, 116, 135, 135, 138, 160, 164, 170, 188, 190, 198, 199, 202, 231, 232, 249, 258, 295, 300, 301], "ζ = 3/8*": [98, 100, 106, 113, 115, 119, 121, 123, 125, 146, 150, 151, 184, 185, 189, 190, 236, 239, 241, 271, 271, 280, 282, 285], "ζ = 1/2": [110, 110, 111, 111, 113, 113, 126, 126, 128, 128, 134, 134, 179, 179, 180, 180, 260, 260, 262, 262, 265, 265, 278, 278]}}, "density_of_states": {"bin_width_cm-1": 20, "percent_of_modes": [0, 0, 1, 3, 6, 14, 9, 9, 11, 10, 7, 8, 9, 4, 3, 6]}, "mean_frequency_cm-1": 181, "mean_frequency_by_element_cm-1": {"Ti": 204, "Pt": 111}, "debye_temperature_of_the_mean_frequency_K": 347, "widest_gap_cm-1": 0, "zero_point_energy_meV_per_atom": 33.6, "vibrational_free_energy_meV_per_atom": {"50 K": 33, "100 K": 30, "200 K": 14, "298 K": -14, "600 K": -140, "1000 K": -367}, "vibrational_entropy_J_per_K_mol_atoms": {"50 K": 2.3, "100 K": 9.4, "200 K": 22.2, "298 K": 31.2, "600 K": 48.0, "1000 K": 60.6}, "isochoric_heat_capacity_J_per_K_mol_atoms": {"50 K": 5.8, "100 K": 14.8, "200 K": 21.4, "298 K": 23.3, "600 K": 24.5, "1000 K": 24.8}, "isochoric_specific_heat_at_298_K_J_per_g_K": 0.275, "mean_on_site_force_constant_N_per_m": {"Ti": 127, "Pt": 153}, "rms_displacement_along_one_axis_at_298_K_Å": {"Ti": 0.076, "Pt": 0.064}, "rms_displacement_along_one_axis_at_0_K_Å": {"Ti": 0.044, "Pt": 0.029}}, "ground_state": {"method": "r²SCAN", "program": "dft", "energy_above_hull_meV_per_atom": 0, "magnetic_order": "ferrimagnetic", "kind_of_order_is_decided_in_this_method": false}, "notes_on_the_results": {"notes": ["The zone's boundary is listed only where a wave doubles the cell. The softest mode there has 51% of its kinetic energy on Pt and 49% on Ti, and moves the atoms mostly across the wavevector.", "The spectrum has no gap wider than 6 cm⁻¹.", "The remaining notes are on the crystal's structure and ground state.", "The magnetic order is undecided, since the lowest states are too close to rank with confidence. DFT often gives a metal weak moments that the real one lacks, so this one's may not be real."]}, "run_times": {"this_property": ["r²SCAN single point (8 atoms, 768 k-points, spin-polarised): 65 s on 4 vCPUs (AMD EPYC).", "r²SCAN single point, 23 runs (spin-polarised): from 81 s (8 atoms, 768 k-points) to 6.5 min (16 atoms, 384 k-points) on 16 vCPUs, summing to 75 min.", "phonopy, phonon spectrum and thermal properties from given force constants (8 atoms): 2 s on 4 vCPUs (Intel Xeon).", "phonopy, phonon density of states from given force constants (8 atoms): 1 s on 4 vCPUs (Intel Xeon).", "phonopy, phonon dispersion from given force constants (8 atoms): 1 s on 4 vCPUs (Intel Xeon).", "Together these used 20 vCPU-hours."]}}